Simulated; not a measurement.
{"formula": "Li6SeO6", "space_group": "R-3", "property": "effective masses", "method": {"name": "r²SCAN without spin–orbit coupling or phonons, as the bare bands' conductivity masses, averaged over each edge's carriers at 300 K", "program": "The DFT code and BoltzTraP2 26.3.1", "known_error": "We have no test on bands as narrow as its holes', whose masses depend strongly on the functional, and whose real carriers often hop as small polarons, while in our tests the electrons' masses of 12 semiconductors were 8% off HSE06's."}, "notes": ["A carrier's mass is the harmonic mean over directions.", "The distance to the next band is the least at one k-point, among the states within 0.1 eV of the edge.", "Coordinates of k are in the reciprocal axes of the conventional cell.", "The remaining notes are on the crystal's structure and ground state.", "The gap in r²SCAN is typically 20 to 30% too narrow, by our tests."], "values": {"electron_mass_mₑ": 0.7, "electron_masses_by_direction_mₑ": {"in the ab plane": 0.81, "along c": 0.55}, "electron_density_of_states_mass_mₑ": 0.7, "effective_density_of_conduction_states_at_300_K_per_cm3": 1.5e+19, "conduction_bottom_at": "Γ", "distance_to_the_next_conduction_band_eV": 3.08, "hole_mass_mₑ": 5.3, "hole_masses_by_direction_mₑ": {"in the ab plane": 5.1, "along c": 5.8}, "hole_density_of_states_mass_mₑ": 18, "effective_density_of_valence_states_at_300_K_per_cm3": 1.9e+21, "valence_top_at": "near k = (0.22, 0.67, 0.02)", "distance_to_the_next_valence_band_eV": 0.01}, "structure": {"cell": {"a": 7.72, "c": 6.659}, "sites": [["Li", "18f", 0.0475, 0.2636, 0.6801], ["Se", "3a", 0, 0, 0], ["O", "18f", 0.0526, 0.2119, 0.1592]], "relaxed_in": "r²SCAN", "starting_structure": "a calculated one, made by putting other elements into a structure from the Materials Project or the Crystallography Open Database and relaxing it with the learned potential PET-OMat"}, "ground_state": {"method": "r²SCAN", "program": "dft", "energy_above_hull_meV_per_atom": 4, "magnetic_order": "none"}, "run_times": {"this_property": ["r²SCAN single point with band energies, 2 runs (13 atoms, 100 k-points): 8 s (bands at 96 k-points) and 8 s (bands at 1 k-point) on 4 vCPUs.", "r²SCAN single point with band energies, 4 runs (13 atoms, 100 k-points): from 5 s (bands at 302 k-points) to 9 s (bands at 320 k-points) on 16 vCPUs (Intel Xeon), summing to 29 s.", "BoltzTraP2, band interpolation and Boltzmann transport (13 atoms, 4 bands, 615 irreducible k-points): 14 s on 4 vCPUs (AMD EPYC).", "Together these used 9.7 vCPU-minutes."]}}